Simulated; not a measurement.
{"formula": "CeNiPH2", "space_group": "P6_3/mmc", "property": "relaxed structure and formation energy", "method": {"name": "r²SCAN", "program": "dft", "known_error": "On magnetic metals in our tests, it missed measured formation enthalpies by 0.08 eV per atom and volumes by 2% on average. Its competing phases and elements may have used any of our builds. Put on one zero, their energies agreed within 0.13 meV per atom in nine of ten, but about one magnetic run in fifty ended in another state."}, "notes": ["A learned potential took the relaxation's first steps, and DFT finished it. No distortion of lower symmetry was looked for, except any that an order of spins or orbitals brings, so the crystal may be unstable against one.", "The hull is built from a list of measured and predicted phases of these elements, in the same method. Most of those were relaxed by a learned potential and then loosely by DFT, which in a few left the potential's cell as it was.", "In our tests the cohesive energies of 22 transition metals missed by 0.4 eV per atom on average, and a compound carries its elements' errors in proportion.", "The states at the Fermi level are averaged over about 0.1 eV.", "The formation energy leaves out zero-point energy, which matters with so much hydrogen.", "Our list of phases has no other structure of this formula, so none was compared.", "r²SCAN leaves the 4f electron of trivalent Ce at the Fermi level, which can make an insulator a metal. A partly filled 4f shell has several states in r²SCAN, and a calculation can end in one that is up to 0.1 eV per atom above the lowest.", "r²SCAN can give a metal moments that are too large, or that the real one lacks, and can choose the wrong order.", "The moment on Ce is the spin alone, without the orbital moment, which opposes the spin and is usually larger."], "caution": "Some of these results are doubtful; see the notes after them.", "structure": {"cell": {"a": 4.013, "c": 8.407}, "sites": [["Ce", "2a", 0, 0, 0], ["Ni", "2c", "1/3", "2/3", 0.25], ["P", "2d", "1/3", "2/3", 0.75], ["H", "4f", "1/3", "2/3", 0.0638]], "relaxed_in": "r²SCAN", "before_relaxation": {"source": "a calculated one, made by putting other elements into a structure from the Materials Project or the Crystallography Open Database and relaxing it with the learned potential PET-OMat", "space_group": "P6_3/mmc", "cell": {"a": 3.982, "c": 8.32}, "sites": [["Ce", "2a", 0, 0, 0], ["Ni", "2c", "1/3", "2/3", 0.25], ["P", "2d", "1/3", "2/3", 0.75], ["H", "4f", "1/3", "2/3", 0.0578]]}}, "values": {"formation_energy_eV_per_atom": -0.87, "energy_above_hull_meV_per_atom": 0, "cohesive_energy_eV_per_atom": 4.21, "band_gap_eV": 0.0, "states_at_fermi_level_per_eV_per_atom": 0.42, "unenhanced_sommerfeld_coefficient_mJ_per_K2_per_mol_of_atoms": 0.99, "density_g_per_cm3": 6.57, "volume_Å3_per_atom": 11.73, "magnetic_order": "antiferromagnetic", "kind_of_order_is_decided_in_this_method": true, "net_moment_μB_per_formula_unit": 0.0, "dimensions_of_bonding": 3, "is_polar": false, "nearest_neighbours_Å": {"Ni–H": 1.57, "Ni–P": 2.32, "Ce–H": 2.38}, "neighbours": {"Ce": "6 H at 2.38 Å, 6 Ni at 3.13 Å and 6 P at 3.13 Å [distorted CeH₆P₆ icosahedron]", "Ni": "2 H at 1.57 Å (180° apart), 3 P at 2.32 Å and 6 Ce at 3.13 Å [NiH₂P₃ trigonal bipyramid]", "P": "3 Ni at 2.32 Å and 6 Ce at 3.13 Å", "H": "1 Ni at 1.57 Å and 3 Ce at 2.38 Å"}, "lowest_mixture_of_other_formulas": [{"formula": "CeNiPH", "space_group": "P3m1", "share_of_atoms": 0.8, "formation_energy_eV_per_atom": -1.081, "structure_is_by_analogy": true}, {"formula": "H2", "share_of_atoms": 0.2}], "energy_above_that_mixture_meV_per_atom": -5}, "notes_on_the_results": {"notes": ["Through its 6 P and 6 H, Ce shares faces with 8 Ce and 6 Ni, and corners with 12 Ce and 6 Ni. Through its 3 P and 2 H, Ni shares faces with 6 Ce, and corners with 6 Ce and 6 Ni (Ni–P–Ni 120°).", "The formation energy is relative to fcc Ce, ferromagnetic fcc Ni, black P (measured enthalpies usually start from red P or else from white P, which lies higher) and H₂ molecules.", "In its magnetic order, a distortion shifts atoms by up to 0.03 Å, which is averaged out in the structure that is given."]}, "run_times": {"relaxation_and_ground_state": ["r²SCAN single point, 2 runs (10 atoms): 12 s (500 k-points, light settings) and 14 s (108 k-points, spin-polarised) on 4 vCPUs (Intel Xeon).", "r²SCAN single point, 3 runs (spin-polarised): from 21 s (20 atoms, 360 k-points) to 2.5 min (40 atoms, 288 k-points) on 16 vCPUs (Intel Xeon), summing to 3.5 min.", "r²SCAN relaxation, 2 runs (spin-polarised): 54 s (10 atoms, 500 k-points, 7 steps) and 3.5 min (20 atoms, 168 k-points, 6 steps) on 16 vCPUs (Intel Xeon).", "r²SCAN single point, 7 runs (10 atoms, spin-polarised): from 74 s (720 k-points, light settings) to 4.1 min (500 k-points, light settings) on 4 vCPUs (Intel Xeon), summing to 16 min.", "r²SCAN single point, 5 runs (spin-polarised): from 36 s (10 atoms, 1,152 k-points) to 8.5 min (20 atoms, 250 k-points, light settings) on 16 vCPUs, summing to 22 min.", "r²SCAN relaxation (40 atoms, 84 k-points, spin-polarised, 5 steps): 42 s on 16 vCPUs (Intel Xeon).", "r²SCAN single point with band energies (40 atoms, 288 k-points, bands at 108 k-points, spin-polarised): 2.5 min on 16 vCPUs (Intel Xeon).", "Together these used 9.8 vCPU-hours."]}}